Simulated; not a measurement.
{"film": "amorphous Ga–Zn oxide (Ga:Zn = 5:1)", "defect": "one H in an oxygen vacancy", "method": "Plane-wave PAW DFT in VASP 6.6.1, with the potentials In_d, Ga_d_GW, Zn, O and H, at 450 eV, in a periodic amorphous cell of about 72 metal atoms, made self-consistent at the one k-point (¼, ¼, ¼). Each run begins with a rough one in PBEsol, which in a charged cell gives a BRMIX warning, as it starts from neutral atoms. Every run is a single point at a structure that r²SCAN relaxed in our DFT code, in a cell that a learned potential had quenched. A defect's structure is a minimum from a search about one site. It needn't be the lowest there, nor its charge the stable one. The cell has one defect for about 100 O, and a uniform background cancels any charge. Its O are matched to the perfect film's by the least movement, which also names any vacant site, and a distance from the defect is from the nearest of that site and its H. r²SCAN and LAK are meta-GGAs, and HSE06 is a screened hybrid. A hyperfine coupling, as ESR or ENDOR sees it, is between the cell's one unpaired electron and a nucleus, with the atoms at rest, scalar relativity and no spin–orbit coupling. It has an isotropic (Fermi contact) part and a dipolar one, and its principal values include both. The core's polarisation is included for O, and left out for the metals. The nuclear g-factors are 5.586 for ¹H, −0.758 for ¹⁷O, 1.231 for ¹¹⁵In, 1.344 for ⁶⁹Ga and 0.350 for ⁶⁷Zn, from PySCF's table. An atom's spin is that within its own sphere, so the atoms' spins add up to less than one, and H's small sphere holds only about 37% of a neutral H atom's. The spread is the share of the atoms over which the spin lies, by the participation ratio of their spins' sizes. The pattern's standard deviation is that in field of all the ESR lines together, resolved splittings included, from the couplings of all the cell's In, Ga and H, taken as those isotopes, over all directions, at a g of 2 and in a much greater field. It isn't one line's width, and where one nucleus gives most of it, ESR may see separate lines. In, Ga and Zn count as bonded to O within 2.65, 2.35 and 2.5 Å, and to H within 2.45, 2.2 and 2.25, and H to O within 1.3.", "film's_making": "The film is modelled by 8 cubic, periodic and stoichiometric cells of 174 atoms, with no surface and no hydrogen of their own. A learned potential cooled each from a melt, at 10 K/ps from 1,900 to 700 K, at no pressure. r²SCAN relaxed the cells to zero pressure, though a cube keeps a shear stress of about 1 GPa, and aged them: it put a vacancy (neutral, and +2) or a proton at each O, or a hydride beside each metal atom, relaxed, undid that and relaxed again, and kept any form that was over 0.04 eV lower with no O–O or metal–metal bond. A wider search can still find lower ones. A sputtered or ALD film isn't made so, and its structure may differ.", "known_errors": "Such a form is almost never the stable one, and many sites have none. Of about 2,100, 99% lay over the mean of the two neighbouring charges in HSE06, and a neutral H atom by 1.7 to 3.2 eV. In eight small radicals in r²SCAN, each element's largest principal values were on average within 3% of those of PySCF with all electrons. In another, whose spin lies in a p orbital of O, r²SCAN's isotropic part there was 50% too large, and HSE06's 4%. At a Zn with spin in its d shell, the core's term that is left out can exceed the isotropic coupling. In six defects' cells in r²SCAN, four k-points moved the largest isotropic coupling by at most 3%, though in three the gap closed, so a larger cell, which wasn't tried, might not hold the electron so. LAK's and HSE06's values are at r²SCAN's structure, and would differ at their own. No second code has repeated a film.", "lab_check": "Against the largest principal values at ten nuclei, of interstitial Zn in ZnSe, H in CaF₂, muonium in MgO and the radicals ZnH, GaO and InO, HSE06's median miss was 5%, with eight within 30%, which passes our bars of 15% and three quarters. r²SCAN's was 5%, and LAK's 6%. But the only Ga and In among them, in GaO and InO, were 46 and 68% too small in HSE06, 30 and 44% in r²SCAN, and 10 and 12% in LAK. We found no measured coupling of a vacancy, or in a film.", "series": "Hyperfine couplings: single H atoms in oxygen vacancies in amorphous Ga–Zn oxide (Ga:Zn = 5:1)", "cell": {"name": "cell 8, site 132", "atoms_with_no_defect": "Ga60 Zn12 O102", "side_Å": 12.8, "film's_density_g/cm³": 5.2}, "charge": "0", "hydrogen_is": "H on metal", "metals_about_the_vacant_site_in_the_perfect_film": "Ga3", "atoms_within_4_Å_of_the_defect_or_described_below,_by_their_numbers_in_this_cell,_xyz_in_Å": "the vacant site: -0.11 -0.28 0.10; H 173: 0.00 0.00 0.00; Ga 39: -1.17 0.81 -0.88; Ga 50: 1.72 -0.75 0.02; O 77: -1.55 -2.29 0.14; O 104: 1.24 -2.01 -1.33; O 130: -0.52 2.50 -0.94; Ga 59: -1.12 -2.16 1.95; O 166: 2.49 0.25 -1.46; Ga 49: -0.18 -3.04 -0.87; O 135: -2.88 0.74 -0.14; O 74: -1.48 0.20 -2.60; O 164: 0.58 -2.83 1.54; O 144: -2.32 -0.77 2.27; Zn 70: 2.28 0.40 2.47; Ga 11: 0.52 3.35 0.28; O 87: 0.56 0.95 3.33; Ga 58: 2.16 -1.11 -2.76; O 155: 2.16 2.90 1.02; O 131: 3.50 -1.39 0.23; O 134: -1.48 -2.93 -2.24; Ga 19: -3.60 0.33 1.54; O 146: -0.60 -1.56 3.78; O 138: -0.56 3.50 1.78; Ga 18: 4.28 -2.96 0.67", "about_this_form": ["This form is a minimum in r²SCAN, but not in HSE06. Relaxing it in HSE06 in our DFT code led to another structure, with a move of 0.7 Å and a formation energy about 0.1 eV lower. All values here, HSE06's included, are at r²SCAN's structure.", "A wider search in r²SCAN has since found a lower form at this site and charge."], "electrons": "one more than O²⁻, OH⁻, H⁻ and H₂ need", "energy_over_the_mean_of_the_two_neighbouring_charges'_forms_in_HSE06_in_dft,_which_is_positive_if_this_form_is_never_the_stable_one_eV": 1.89, "spin's_spread": {"r²SCAN": 0.043, "LAK": 0.043, "HSE06": 0.039}, "atom_with_the_most_spin_in_its_sphere": {"r²SCAN": "Ga 50", "LAK": "Ga 50", "HSE06": "Ga 50"}, "nuclei,_which_are_any_H_and_the_atoms_with_the_most_spin_or_contact_density": [{"nucleus": "¹H of atom 173", "neighbours_(and_how_many_O_each_metal_has)": "Ga at 1.67 Å (3 O), Ga at 1.88 Å (3 O); nearest O at 2.71 and 2.72 Å", "spin_in_s,_p_and_d": {"r²SCAN": "0.022 0.003 0.000", "LAK": "0.019 0.003 0.000", "HSE06": "0.021 0.003 0.000"}, "isotropic_coupling_MHz": {"r²SCAN": 87, "LAK": 74, "HSE06": 79}, "principal_values_MHz": {"r²SCAN": [79, 80, 102], "LAK": [66, 66, 90], "HSE06": [71, 71, 95]}}, {"nucleus": "⁶⁹Ga of atom 50", "neighbours": "O at 1.90, 1.91 and 1.94 Å; H at 1.88 Å; nearest metal Zn at 2.77 Å", "from_the_defect_Å": 1.88, "in_the_perfect_film": "O at 1.90, 1.92, 1.92, 1.93 and 1.96 Å; nearest metal Ga at 2.76 Å", "moved_from_there_Å": 0.21, "spin_in_s,_p_and_d": {"r²SCAN": "0.095 0.081 0.008", "LAK": "0.098 0.082 0.006", "HSE06": "0.103 0.085 0.009"}, "isotropic_coupling_MHz": {"r²SCAN": 1846, "LAK": 1916, "HSE06": 1965}, "principal_values_MHz": {"r²SCAN": [1791, 1796, 1952], "LAK": [1856, 1863, 2030], "HSE06": [1906, 1911, 2076]}}, {"nucleus": "⁶⁷Zn of atom 70", "neighbours": "O at 1.91, 2.00 and 2.08 Å; nearest metal Ga at 2.77 Å", "from_the_defect_Å": 3.38, "in_the_perfect_film": "O at 1.89, 1.96, 2.00 and 2.08 Å; nearest metal Ga at 2.83 Å", "moved_from_there_Å": 0.29, "spin_in_s,_p_and_d": {"r²SCAN": "0.061 0.051 0.006", "LAK": "0.062 0.053 0.005", "HSE06": "0.062 0.051 0.005"}, "isotropic_coupling_MHz": {"r²SCAN": 275, "LAK": 268, "HSE06": 270}, "principal_values_MHz": {"r²SCAN": [264, 266, 293], "LAK": [258, 259, 288], "HSE06": [260, 261, 289]}}, {"nucleus": "¹⁷O of atom 131", "neighbours_(and_how_many_O_each_metal_has)": "Ga at 1.81 Å (4 O), Ga at 1.90 Å (3 O), Ga at 1.97 Å (5 O)", "from_the_defect_Å": 3.77, "in_the_perfect_film": "Ga at 1.79 Å (4 O), Ga at 1.89 Å (5 O), Ga at 1.93 Å (5 O)", "moved_from_there_Å": 0.2, "spin_in_s,_p_and_d": {"r²SCAN": "0.009 0.080 0.000", "LAK": "0.010 0.082 0.000", "HSE06": "0.010 0.077 0.000"}, "isotropic_coupling_MHz": {"r²SCAN": -82, "LAK": -86, "HSE06": -82}, "principal_values_MHz": {"r²SCAN": [-66, -66, -114], "LAK": [-70, -71, -116], "HSE06": [-66, -67, -114]}}, {"nucleus": "⁶⁹Ga of atom 39", "neighbours": "O at 1.82, 1.85 and 1.86 Å; H at 1.67 Å; nearest metal Ga at 3.07 Å", "from_the_defect_Å": 1.67, "in_the_perfect_film": "O at 1.81, 1.84, 1.85 and 1.86 Å; nearest metal Ga at 3.09 Å", "moved_from_there_Å": 0.04, "spin_in_s,_p_and_d": {"r²SCAN": "0.020 0.035 0.005", "LAK": "0.020 0.034 0.004", "HSE06": "0.020 0.035 0.005"}, "isotropic_coupling_MHz": {"r²SCAN": 365, "LAK": 352, "HSE06": 360}, "principal_values_MHz": {"r²SCAN": [341, 343, 412], "LAK": [328, 329, 398], "HSE06": [337, 338, 407]}}, {"nucleus": "¹⁷O of atom 87", "neighbours_(and_how_many_O_each_metal_has)": "Ga at 1.83 Å (4 O), Ga at 1.97 Å (5 O), Zn at 2.00 Å (3 O)", "from_the_defect_Å": 3.5, "in_the_perfect_film": "Ga at 1.82 Å (4 O), Zn at 2.00 Å (4 O), Ga at 2.05 Å (5 O)", "moved_from_there_Å": 0.16, "spin_in_s,_p_and_d": {"r²SCAN": "0.003 0.028 0.000", "LAK": "0.003 0.030 0.000", "HSE06": "0.003 0.026 0.000"}, "isotropic_coupling_MHz": {"r²SCAN": -28.8, "LAK": -30.3, "HSE06": -26.7}, "principal_values_MHz": {"r²SCAN": [-23.1, -23.1, -40.2], "LAK": [-24.5, -24.5, -41.8], "HSE06": [-21.4, -21.4, -37.3]}}, {"nucleus": "⁶⁹Ga of atom 18", "neighbours": "O at 1.81, 1.82, 1.87 and 1.89 Å; nearest metal Ga at 3.02 Å", "from_the_defect_Å": 5.18, "in_the_perfect_film": "O at 1.79, 1.83, 1.87 and 1.89 Å; nearest metal Ga at 3.00 Å", "moved_from_there_Å": 0.11, "spin_in_s,_p_and_d": {"r²SCAN": "0.002 0.003 0.002", "LAK": "0.002 0.002 0.001", "HSE06": "0.002 0.003 0.001"}, "isotropic_coupling_MHz": {"r²SCAN": 45.4, "LAK": 39.5, "HSE06": 41.3}, "principal_values_MHz": {"r²SCAN": [42.4, 43.0, 50.7], "LAK": [36.6, 37.1, 45.0], "HSE06": [38.4, 38.9, 46.5]}}], "ESR_pattern's_standard_deviation_mT": {"whole": {"r²SCAN": 75.3, "LAK": 77.9, "HSE06": 79.9}, "without_the_nucleus_that_adds_most": {"r²SCAN": 14.9, "LAK": 14.3, "HSE06": 14.7}}, "run_times": ["r²SCAN single point with spin, and hyperfine couplings, in VASP (174 atoms): 1,637 s on 16 vCPUs (Intel Xeon).", "LAK single point with spin, and hyperfine couplings, in VASP (174 atoms): 2,744 s on 16 vCPUs (AMD EPYC).", "HSE06 single point with spin, and hyperfine couplings, in VASP (174 atoms): 2,223 s on 32 vCPUs (AMD EPYC)."]}